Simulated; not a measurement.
{"formula": "Pd2GaAl", "space_group": "P2_1", "property": "relaxed structure and formation energy", "method": {"name": "r²SCAN", "program": "dft", "known_error": "On alloys and other crystals with few anions or none in our tests, it missed measured formation enthalpies by 0.05 eV per atom and volumes by 1.5% on average. Its competing phases and elements may have used any of our builds. Put on one zero, their energies agreed within 0.13 meV per atom in nine of ten, but about one magnetic run in fifty ended in another state."}, "notes": ["A learned potential took the relaxation's first steps, and DFT finished it. No distortion of lower symmetry was looked for, except any that an order of spins or orbitals brings, so the crystal may be unstable against one.", "The hull is built from a list of measured and predicted phases of these elements, in the same method. Most of those were relaxed by a learned potential and then loosely by DFT, which in a few left the potential's cell as it was.", "In our tests the cohesive energies of 22 transition metals missed by 0.4 eV per atom on average, and a compound carries its elements' errors in proportion.", "The states at the Fermi level are averaged over about 0.1 eV.", "A label such as Pd1 counts that element's sites, in the structure's order.", "The formation energy is relative to fcc Pd (ferromagnetic in r²SCAN, unlike the real metal; the moments lower that metal by about 10 meV per Pd atom), α-Ga and fcc Al.", "Our list of phases has no other structure of this formula, so none was compared."], "values": {"formation_energy_eV_per_atom": -0.789, "energy_above_hull_meV_per_atom": 2, "cohesive_energy_eV_per_atom": 4.45, "band_gap_eV": 0.0, "states_at_fermi_level_per_eV_per_atom": 0.25, "unenhanced_sommerfeld_coefficient_mJ_per_K2_per_mol_of_atoms": 0.59, "density_g_per_cm3": 8.84, "volume_Å3_per_atom": 14.54, "magnetic_order": "none", "dimensions_of_bonding": 3, "is_polar": true, "nearest_neighbours_Å": {"Pd–Al": 2.54, "Pd–Ga": 2.55}, "neighbours": {"Pd1": "3 Ga (1 at 2.55, 1 at 2.59 and 1 at 2.66 Å), 4 Al (2 at 2.58, 1 at 2.66 and 1 at 2.67 Å) and 6 Pd (2 at 2.99 and 4 at 3.01 Å)", "Pd2": "3 Al (1 at 2.54, 1 at 2.57 and 1 at 2.69 Å), 4 Ga (2 at 2.57, 1 at 2.68 and 1 at 2.70 Å) and 6 Pd (2 at 2.99 and 4 at 3.01 Å)", "Ga": "7 Pd at 2.55 to 2.70 Å, 4 Al (2 at 3.00 and 2 at 3.03 Å) and 2 Ga at 3.05 Å", "Al": "7 Pd at 2.54 to 2.69 Å, 4 Ga (2 at 3.00 and 2 at 3.03 Å) and 2 Al at 3.01 Å"}, "lowest_mixture_of_other_formulas": [{"formula": "PdAl", "space_group": "P2_13", "share_of_atoms": 0.5, "formation_energy_eV_per_atom": -0.926, "structure_is_from": "the Materials Project"}, {"formula": "PdGa", "space_group": "P2_13", "share_of_atoms": 0.5, "formation_energy_eV_per_atom": -0.656, "structure_is_from": "the Materials Project"}], "energy_above_that_mixture_meV_per_atom": 2}, "structure": {"cell": {"a": 4.878, "b": 4.888, "c": 4.878, "beta": 89.94}, "sites": [["Pd", "2a", 0.1047, 0, 0.1468], ["Pd", "2a", 0.3939, 0.2097, 0.6448], ["Ga", "2a", 0.4029, 0.698, 0.8409], ["Al", "2a", 0.0925, 0.5096, 0.3446]], "relaxed_in": "r²SCAN", "before_relaxation": {"source": "a calculated one from the Open Quantum Materials Database", "space_group": "P2_1", "cell": {"a": 4.928, "b": 4.938, "c": 4.931, "beta": 90.03}, "sites": [["Pd", "2a", 0.1031, 0, 0.1472], ["Pd", "2a", 0.3928, 0.21, 0.6435], ["Ga", "2a", 0.4042, 0.6985, 0.8421], ["Al", "2a", 0.0926, 0.5106, 0.3447]]}}, "notes_on_the_results": {"notes": ["The relaxed crystal is itself among the listed phases, one from OQMD.", "No lower state came from starting with parallel spins.", "Its electrons could fill whole bands, but these overlap the next by at least 1.54 eV."]}, "run_times": {"relaxation_and_ground_state": ["The learned potential PET-MAD, first guess at the structure, which DFT may not use (8 atoms): 13 s on 4 vCPUs (AMD EPYC).", "r²SCAN single point, 4 runs (8 atoms): from 13 s (250 k-points, light settings) to 24 s (250 k-points, spin-polarised, light settings) on 4 vCPUs (AMD EPYC), summing to 75 s.", "r²SCAN single point (8 atoms, 686 k-points): 12 s on 16 vCPUs (AMD EPYC).", "r²SCAN relaxation, 2 runs (8 atoms): 18 s (320 k-points, 5 steps) and 23 s (686 k-points, 4 steps) on 16 vCPUs (AMD EPYC).", "r²SCAN single point with band energies (8 atoms, 360 k-points, bands at 524 k-points): 21 s on 16 vCPUs (AMD EPYC).", "Together these used 26 vCPU-minutes."]}}